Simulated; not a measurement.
{"formula": "Hf5Sn3", "space_group": "P6_3/mcm", "property": "relaxed structure and ground state", "method": {"name": "revPBE", "program": "dft", "in_general": "The crystal is relaxed with density functional theory in a plane-wave PAW code, using revPBE, a GGA functional, with spin. DFT starts from a learned potential's guess (PET-MAD or PET-OMat) where that lies near the starting structure, and from the starting structure too where the guess goes far. A few collinear magnetic orders are tried wherever a moment survives, and the relaxation keeps the starting symmetry unless such an order lowers it. All this is at 0 K, for perfectly ordered crystals, without zero-point energy, spin–orbit coupling, a Hubbard U or long-range dispersion forces."}, "structure": {"cell": {"a": 8.494, "c": 5.765}, "sites": [["Hf", "4d", "1/3", "2/3", 0], ["Hf", "6g", 0.2446, 0, 0.25], ["Sn", "6g", 0.6071, 0, 0.25]], "relaxed_in": "revPBE", "starting_structure": "a measured one from the Crystallography Open Database", "before_relaxation": {"space_group": "P6_3/mcm", "cell": {"a": 8.376, "c": 5.737}, "sites": [["Hf", "4d", "1/3", "2/3", 0], ["Hf", "6g", 0.24, 0, 0.25], ["Sn", "6g", 0.615, 0, 0.25]]}}, "values": {"volume_Å3_per_atom": 22.52, "density_g_per_cm3": 11.51, "formation_energy_eV_per_atom": -0.346, "band_gap_eV": 0.0, "magnetic_order": "none"}, "measured": ["Measured at an unlisted temperature: a = 8.376 Å and c = 5.737 Å (Monatshefte für Chemie 91, 1174, 1960; COD 1523285). The relaxed volume is 3.3% larger. In the measured cell, the relaxed fractional coordinates put every atom within 0.07 Å of its measured place."], "notes_on_the_results": {"notes": ["Relaxed Hf₅Sn₃: space group P6_3/mcm, 16 atoms in the primitive cell, 22.52 Å³ per atom, 11.51 g/cm³", "Neighbours: Hf1 has 8 Hf (2 at 2.88 and 6 at 3.58 Å) and 6 Sn at 2.99 Å. Hf2 has 5 Sn (2 at 2.92, 1 at 3.08 and 2 at 3.15 Å) and 10 Hf (4 at 3.55, 4 at 3.58 and 2 at 3.60 Å). Sn has 9 Hf at 2.92 to 3.15 Å and 2 Sn at 3.41 Å.", "Formation energy: −0.346 eV per atom, from hcp Hf (space group P6_3/mmc) and grey Sn (space group Fd-3m).", "Magnetism: no moments. No lower state came from starting with parallel spins.", "Band gap (revPBE): none, so it is a metal. The density of states at the Fermi level, averaged over about 0.1 eV, is 0.53 per eV per atom."]}, "run_times": {"this_calculation": ["revPBE single point, 5 runs (16 atoms): from 14 s (36 k-points, spin-polarised) to 42 s (324 k-points) on 4 vCPUs, summing to 2.2 min.", "revPBE relaxation (16 atoms, 175 k-points, 6 steps): 11 s on 16 vCPUs (AMD EPYC).", "revPBE single point with band energies (16 atoms, 175 k-points, bands at 78 k-points): 13 s on 16 vCPUs (AMD EPYC).", "Together these used 15 vCPU-minutes."]}}